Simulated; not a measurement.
{"material": "amorphous Si₆₁Al₁₅Mg₁₃Zr₁₁ oxynitride with 45% N", "nominal_atomic_percent": {"Al": 6.08, "Mg": 5.27, "N": 26.75, "O": 32.69, "Si": 24.74, "Zr": 4.46}, "how_its_cells_were_made": "The learned potential PET-MAD-S 1.6 cooled 6 melts of about 99 atoms (starting temperature 3600 to 4100 K) at 80 to 91 K/ps, with its pressure corrected to DFT's, to 45% of their starting temperature, and then to 300 K in a few ps. VASP, in r²SCAN+rVV10 without spin, then relaxed each glass's atoms and volume at 0 K. Springs kept the hot anions from pairing. So fast a quench leaves more disorder than a real glass has, and the composition may really crystallise or unmix.", "cells": 6, "density": {"method": "The volume that VASP's r²SCAN+rVV10 gave after the learned potential's quench.", "known_error": "It was 4% from the measured density (root mean square) in 45 oxide glasses and dense films.", "g_per_cm3": 3.21}, "thermal_conductivity": {"method": "Calculated by the harmonic theory of Allen and Feldman, in r²SCAN+rVV10 without spin, by our plane-wave PAW DFT code. That relaxed each cell's atoms again at its volume, to 0.003 eV/Å, and found its force constants by perturbation theory, at 500 eV and Γ. They were interpolated to 4×4×4 wavevectors, with the long-ranged forces of the Born charges. A mode's diffusivity sums its couplings to the others by the heat flux, and we gave that sum's delta function a Gaussian's standard deviation of 1.5 to 1.6 meV, which is four spacings of the lower half of the modes. The modes have Bose–Einstein statistics, and the structure is frozen at every temperature. Anharmonicity, the long free paths of sound waves, any electrons' heat and a film's interfaces are left out.", "known_error": "It usually reads low, and it failed its check on films. For about 55 bulk oxide glasses at room temperature, it gave a median 0.8 of the measured value, and 0.65 to 1.1 for eight in ten. About a quarter of those were measured as diffusivities, which we multiplied by our own heat capacities. For 19 oxide and nitride films the median was 0.8 too, but that range was 0.5 to 1.6, and it predicted the changes between one laboratory's films no better than assuming none. In–Zn and In–Ga–Zn oxides read 0.45 to 0.75, and no oxide of Hf or Zr could be checked. Other temperatures are nearly unchecked, and the cold values can be much lower still, as Si₃N₄'s was at 100 K.", "numerical_tests": "In tests on three to fourteen oxide cells each, other k-points, a higher cutoff or HSE06 moved the value at 300 K by under 2%. Twice the atoms moved Al₂O₃'s by 2%, and SiO₂'s by −1 ± 8%. VASP's force constants, with our own sum, agreed within 3% in two cells.", "at_300_k_w_per_m_k": 1.08, "its_standard_error_over_the_cells": 0.01, "by_cell_at_300_k_w_per_m_k": {"1": 1.08, "2": 1.11, "3": 1.05, "4": 1.11, "5": 1.08, "6": 1.03}, "thermal_diffusivity_at_300_k_mm2_per_s": 0.501, "by_temperature_w_per_m_k": {"100 K": 0.452, "150 K": 0.685, "200 K": 0.857, "250 K": 0.983, "300 K": 1.08, "400 K": 1.2, "500 K": 1.28, "600 K": 1.33}}, "minimum_thermal_conductivity": {"method": "Cahill and Pohl's formula, for comparison, with the speeds of sound from Voigt's averages of VASP's r²SCAN+rVV10 elastic constants. For those a learned potential proposed how the ions follow a strain.", "known_error": "For about 75 oxides and nitrides, the value at 300 K was a median 1.0 times the measured one, and 0.7 to 1.6 for eight in ten. Such cells' Young's moduli average about a fifth under the measured ones, so the speeds are probably a tenth low.", "longitudinal_and_transverse_speeds_km_per_s": [7.57, 4.26], "at_300_k_w_per_m_k": 1.3, "at_high_temperature_w_per_m_k": 1.7}, "thermodynamics": {"method": "Our harmonic sums over the same r²SCAN+rVV10 modes of our DFT code, at constant volume.", "known_error": "They weren't checked against measurements. They leave out anharmonicity, expansion, the glass transition and the configurational entropy.", "heat_capacity_j_per_g_k": {"100 K": 0.206, "150 K": 0.351, "200 K": 0.477, "250 K": 0.583, "300 K": 0.669, "400 K": 0.796, "500 K": 0.878, "600 K": 0.932}, "vibrational_entropy_at_300_k_j_per_k_and_mole_of_atoms": 13.1, "zero_point_energy_mev_per_atom": 98.1}, "vibrations": {"method": "Our sums over the same harmonic r²SCAN+rVV10 modes and Allen–Feldman diffusivities of our DFT code, with the cells pooled. A participation ratio is 1 where all atoms share a mode's energy equally.", "known_error": "They weren't checked against measurements. In four cells of various glasses, VASP's wavenumbers agreed within about 5 cm⁻¹ (root mean square). So small a cell describes the lowest band poorly, and overstates a localised mode's participation ratio.", "columns": ["per cent of the modes", "their mean diffusivity in mm²/s", "per cent of the conductivity at 300 K", "their mean participation ratio at Γ", "per cent of the infrared intensity at Γ, by the Born charges of every cell"], "by_wavenumber_per_cm": {"0 to 100": [2.9, 1.154, 10.9, 0.21, 0.4], "100 to 200": [11.1, 0.674, 23.2, 0.35, 1.8], "200 to 300": [13.9, 0.572, 22.9, 0.43, 3.3], "300 to 400": [13.6, 0.52, 18.3, 0.47, 6.0], "400 to 500": [11.8, 0.41, 10.8, 0.45, 8.2], "500 to 600": [9.3, 0.329, 5.8, 0.39, 9.2], "600 to 700": [7.7, 0.264, 3.1, 0.31, 8.4], "700 to 800": [6.9, 0.181, 1.5, 0.23, 9.8], "800 to 900": [7.1, 0.185, 1.2, 0.18, 20.4], "900 to 1000": [7.4, 0.224, 1.2, 0.18, 18.2], "1000 to 1100": [5.5, 0.249, 0.8, 0.14, 9.8], "1100 to 1200": [2.5, 0.158, 0.2, 0.07, 3.9], "1200 to 1300": [0.3, 0.075, 0.0, 0.03, 0.5], "1300 to 1400": [0.1, 0.051, 0.0, 0.02, 0.2]}}, "dielectric_response": {"method": "Perturbation theory in r²SCAN+rVV10 by our DFT code, on a shifted 2×2×2 mesh, with the ions' part from the harmonic modes at Γ. One soft mode can dominate that part in a cell, so these are medians over every cell.", "known_error": "These weren't themselves checked against measurements. In 356 oxide cells both constants were a median 2% above those of a method in VASP, whose static constant erred by about 25% against measured oxides. That one was 1.6 to 1.8 times too high for five of nine films with much La or Zr, and only 0.4 to 0.6 of the four highest measured constants, those of Nb₂O₅, SrTa₂O₆, LaLuO₃ and a bismuth borate.", "electronic_dielectric_constant": 3.49, "static_dielectric_constant": 9.16, "mean_born_charges_e": {"Al": 2.8, "Mg": 2.17, "N": -2.33, "O": -1.98, "Si": 3.2, "Zr": 4.42}}, "run_times": ["r²SCAN+rVV10 relaxation, perturbation theory with a field and Allen–Feldman sums in our DFT code, 6 runs (96 to 104 atoms): 293 to 441 s each on 16 vCPUs (AMD EPYC)."]}